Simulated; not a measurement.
{"material": "amorphous Ge₃₈In₁₉Se₄₃", "nominal_atomic_percent": {"Ge": 38.0, "In": 19.0, "Se": 43.0}, "how_its_cells_were_made": "A learned potential (a NEP) cooled 6 melts of about 100 atoms (starting temperature 1200 K) at 0.7 K/ps, under 0.3 GPa, and another, PET-MAD, annealed them. VASP, in r²SCAN+rVV10 without spin, then relaxed each glass's atoms and volume at 0 K. The melts were cooled under a load, which was chosen to bring six trial glasses near their measured densities. So fast a quench leaves more disorder than a real glass has, and the composition may really crystallise or unmix.", "cell": "Number 4 of 6. One cell's values scatter about the glass's.", "atoms_in_the_cell": {"Ge": 39, "In": 20, "Se": 44}, "structure": {"method": "A learned potential's quench, last relaxed in r²SCAN+rVV10 by our DFT code.", "cubic_cell_side_angstrom": 13.91, "positions_angstrom": {"Ge": [[12.45, 13.3, 3.73], [0.8, 7.66, 9.7], [1.79, 13.75, 6.25], [2.25, 10.76, 9.2], [7.16, 13.78, 7.65], [6.27, 3.72, 2.81], [7.21, 10.22, 12.28], [6.52, 2.18, 6.9], [5.34, 9.96, 7.18], [4.83, 9.5, 1.33], [1.99, 8.37, 4.09], [9.51, 2.04, 9.62], [6.11, 9.05, 5.0], [3.22, 12.9, 8.15], [10.46, 2.61, 11.93], [7.69, 4.36, 0.82], [0.42, 12.15, 4.99], [6.9, 8.65, 0.28], [5.59, 11.06, 10.46], [3.87, 3.11, 9.16], [2.7, 0.16, 12.07], [6.01, 4.14, 8.33], [11.84, 7.49, 3.61], [7.05, 6.99, 5.95], [10.54, 8.89, 13.39], [5.29, 12.38, 6.96], [4.38, 8.09, 3.37], [8.61, 2.31, 13.64], [2.89, 0.89, 9.7], [4.67, 5.66, 2.55], [0.84, 1.91, 7.14], [6.57, 6.28, 13.56], [0.41, 4.54, 11.32], [13.87, 6.05, 3.04], [7.77, 10.41, 3.48], [2.18, 10.82, 3.92], [8.95, 9.28, 1.51], [11.43, 5.81, 9.29], [9.55, 7.19, 2.69]], "In": [[12.23, 6.68, 13.43], [7.79, 4.07, 10.39], [11.01, 12.94, 0.8], [7.26, 0.86, 3.46], [4.58, 2.94, 5.14], [2.37, 2.05, 2.15], [13.61, 11.32, 9.92], [0.96, 6.16, 5.87], [13.53, 9.94, 1.46], [9.35, 13.08, 6.34], [3.07, 10.81, 13.56], [4.45, 12.05, 4.46], [12.47, 2.55, 6.08], [4.1, 3.44, 13.02], [4.27, 7.21, 9.4], [11.76, 9.39, 7.15], [9.68, 4.78, 6.08], [9.71, 11.48, 9.79], [7.04, 0.36, 12.68], [12.03, 2.71, 1.49]], "Se": [[11.53, 4.08, 4.3], [3.4, 9.62, 11.15], [13.77, 1.55, 3.15], [4.58, 13.06, 13.12], [9.02, 12.45, 3.83], [11.01, 3.54, 8.23], [8.61, 6.6, 7.67], [9.62, 1.6, 1.81], [0.54, 1.37, 9.44], [7.62, 13.17, 10.0], [6.9, 6.39, 11.25], [5.89, 11.56, 2.27], [1.83, 2.04, 13.36], [12.32, 10.51, 13.16], [5.12, 5.64, 6.54], [8.03, 5.85, 4.07], [0.7, 6.98, 12.1], [11.89, 7.07, 6.01], [2.57, 3.57, 7.1], [11.81, 13.91, 6.17], [2.97, 4.64, 10.82], [5.77, 2.32, 11.3], [3.01, 9.31, 7.36], [13.78, 10.94, 6.98], [1.03, 12.43, 12.32], [11.69, 13.01, 10.1], [4.99, 2.15, 1.3], [9.87, 5.34, 1.19], [10.92, 5.05, 11.64], [1.21, 7.87, 1.74], [12.26, 1.5, 13.02], [8.51, 2.41, 5.64], [2.77, 4.4, 3.53], [8.29, 12.09, 13.48], [4.13, 5.95, 0.14], [11.96, 9.89, 3.52], [9.44, 10.55, 7.29], [3.27, 0.6, 4.36], [13.86, 5.38, 8.95], [1.54, 11.75, 1.76], [12.45, 8.88, 9.72], [9.21, 9.29, 11.17], [13.6, 4.76, 0.94], [6.58, 9.17, 9.05]]}}, "density": {"method": "The volume that VASP's r²SCAN+rVV10 gave after the learned potential's quench.", "known_error": "It was about 4% under the measured density in 32 chalcogenide glasses and films.", "g_per_cm3": 5.31}, "thermal_conductivity": {"method": "Calculated by the harmonic theory of Allen and Feldman, in r²SCAN+rVV10 without spin, by our plane-wave PAW DFT code. That relaxed the cell's atoms again at its volume, to 0.003 eV/Å, and found its force constants by perturbation theory, at 300 eV and Γ. They were interpolated to 4×4×4 wavevectors. The long-ranged forces of the Born charges are left out in this cell, where the filled and empty levels at that k-point, which may be a defect's, lie within 0.5 eV, and the levels there are smeared by 0.05 eV. A mode's diffusivity sums its couplings to the others by the heat flux, and we gave that sum's delta function a Gaussian's standard deviation of 0.4 meV, which is four spacings of the lower half of the modes. The modes have Bose–Einstein statistics, and the structure is frozen at every temperature. Anharmonicity, the long free paths of sound waves, any electrons' heat and a film's interfaces are left out.", "known_error": "It usually reads low, and it failed its check on changes. For about 35 chalcogenide glasses and films at room temperature, it gave a median of about 0.75 of the measured value, and 0.6 to 1.15 for eight in ten. Most bulk selenides read about 0.7, as did Ge₂Sb₂Te₅, the best-measured film, while one laboratory's films and two Te-rich glasses mostly read high. It followed the changes among bulk Ge–Ga–Se glasses, but among like tellurides it did worse than assuming none. Other temperatures are unchecked, and many such glasses soften or crystallise below 600 K.", "at_300_k_w_per_m_k": 0.217, "along_x_y_and_z_at_300_k_w_per_m_k": [0.209, 0.215, 0.227], "by_temperature_w_per_m_k": {"100 K": 0.191, "150 K": 0.206, "200 K": 0.212, "250 K": 0.215, "300 K": 0.217, "400 K": 0.219, "500 K": 0.22, "600 K": 0.22}}, "run_times": ["r²SCAN+rVV10 relaxation, perturbation theory and Allen–Feldman sums in our DFT code (103 atoms): 894 s on 16 vCPUs (AMD EPYC)."]}